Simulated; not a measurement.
{"formula": "LaRuSb3", "space_group": "Pbcm", "property": "Mössbauer parameters", "of": {"nucleus": "121Sb"}, "method": {"name": "r²SCAN+rVV10", "program": "dft", "known_error": "In our tests its isomer shifts missed 16 measured ones by 0.5 mm/s on average, and its quadrupole couplings missed 83 measured ones of various elements, three of them Sb's, by 10% in the median."}, "notes": ["The parameters are for atoms at rest. Velocities are for the γ ray of 37.13 keV. The coupling is eQVzz, for the ground level's tabulated quadrupole moment Q of −543 mb (Stone, IAEA, INDC(NDS)-0833, 2021). A site's number counts its element's sites in the structure's order.", "The isomer shift is against InSb, from the density at the nucleus by a straight line that is fitted to the measured shifts of 16 sites. In our tests that line put InSb itself at +0.47 mm/s, and not at zero. How well it ranks similar crystals hasn't been tested.", "Spin–orbit coupling is left out, which can move the gradients at and beside Sb. In our tests it moved some heavy elements' by next to nothing, and Bi's in Bi₂Se₃ by over half."], "structure": {"cell": {"a": 13.189, "b": 6.19, "c": 6.085}, "sites": [["La", "4d", 0.196, 0.0033, 0.25], ["Ru", "4c", 0.4053, 0.25, 0], ["Sb", "4c", 0.0009, 0.25, 0], ["Sb", "4d", 0.2906, 0.5135, 0.25], ["Sb", "4d", 0.4426, 0.9009, 0.25]], "relaxed_in": "r²SCAN+rVV10", "starting_structure": "a calculated one from the Open Quantum Materials Database"}, "values": {"sites": {"Sb1": {"isomer_shift_mm_per_s": -0.95, "quadrupole_coupling_mm_per_s": 17.1, "Vzz_1e21_V_per_m2": -39.0, "asymmetry": 0.04, "Vzz_axis": "along a"}, "Sb2": {"isomer_shift_mm_per_s": 0.65, "quadrupole_coupling_mm_per_s": -7.87, "Vzz_1e21_V_per_m2": 18.0, "asymmetry": 0.1, "Vzz_axis": "at 89° to its shortest bond (to Ru)"}, "Sb3": {"isomer_shift_mm_per_s": 0.16, "quadrupole_coupling_mm_per_s": 7.24, "Vzz_1e21_V_per_m2": -16.5, "asymmetry": 0.64, "Vzz_axis": "at 37° to its shortest bond (to Ru)"}}, "mean_isomer_shift_mm_per_s": -0.05}, "ground_state": {"method": "r²SCAN+rVV10", "program": "dft", "energy_above_hull_meV_per_atom": 70, "magnetic_order": "none"}, "notes_on_the_results": {"notes": ["By Löwdin's projections, Sb1's valence shell holds 1.65 s and 3.40 p electrons, of which the p orbital along the axis of Vzz holds 1.39 electrons, and the two across it 1.00 each on average; Sb2's valence shell holds 1.56 s and 3.48 p electrons, of which the p orbital along the axis of Vzz holds 1.08 electrons, and the two across it 1.20 each on average; Sb3's valence shell holds 1.60 s and 3.18 p electrons, of which the p orbital along the axis of Vzz holds 1.14 electrons, and the two across it 1.02 each on average. These counts move charge from anions to cations, so they compare only between sites with like neighbours, and to about 0.03 electron. In our tests such counts followed large changes of a gradient, but not always those of about 10%. In a few test crystals an s electron was worth about −19 mm/s of shift, and a p electron +1."]}, "run_times": {"this_property": ["r²SCAN+rVV10 single point with electric field gradients, 2 runs (20 atoms): 21 s (180 k-points) and 40 s (384 k-points) on 16 vCPUs (Intel Xeon).", "r²SCAN+rVV10 single point (20 atoms, 196 k-points): 34 s on 16 vCPUs (Intel Xeon).", "Together these used 25 vCPU-minutes."]}}